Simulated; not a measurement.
{"what": "Modifying a surface, as before an etch: added HF, on a rearranged form of bare anatase TiO₂(001)", "coverage": "2 HF molecules in the cell, which is 1.6 per nm², or 2/9 for each (1×1) cell of the unreconstructed face", "series": "The coverage changes, through 1, 2, 4, 7, 9 and 14 in the cell.", "method": "Plane-wave PAW DFT in our DFT code, with a smooth cutoff centred on 570 eV, a Γ-centred 2×2 mesh, a dipole correction, and Gaussian smearing of 0.02 eV, extrapolated to zero. Slabs and gases were relaxed in r²SCAN+rVV10. RPBE, rev-vdW-DF2 and HSE06 are single points on the r²SCAN+rVV10 structures and lattice, and of those only rev-vdW-DF2 has dispersion. The cell keeps the untreated lattice, so a modified layer can be strained. Energies have no zero-point, thermal or spin–orbit terms, and none is a barrier. Each slab's energy had a search for lower electronic states, spin-polarised ones included (a lighter one in HSE06). Each gas is the lowest of a few shapes, in each functional's own lowest spin, which needn't be the measured ground state.", "starting_surface": "Ti₃₆O₇₂, over 128.3 Å². The slab was cut from the bulk crystal, with 4 trilayers, of which the lowest 2 are held. Its back is bare and relaxed. This slab is the plain cut, which leaves out any reconstruction of the real clean face. An adsorbate can open its strained Ti–O–Ti bridges. All that, and any count in its name, describes the surface as it was first made. A further search with nothing added, on learned potentials and then in DFT, found a rearranged form, which is the start here. Its energy against the first, in eV a cell, is -0.79 in r²SCAN+rVV10, -2.06 in RPBE and -0.95 in rev-vdW-DF2. Back bonds broken: 8 Ti–O. New ones: 3 Ti–O. Atoms other than H, N, O, S and halogens that lie over 1.2 Å from the first places that they best match: 2 Ti (up to 2.6 Å). Its top, from which heights count, lies 1.7 Å above the first form's. A real surface needn't have this form.", "search": "Basin hopping with short anneals, on the learned potentials PET-MAD-XS and PET-MAD-S (1.6), which have no spin, tried 4,054 structures, with the added atoms on the surface, in its bonds and beneath it. From the lowest, 400 more were tried on another learned potential. The lowest from a search that began on the surface as it was first made was a start and a candidate too. The lowest structures at a lower coverage (repeated at other sites), at a neighbouring coverage (after a further search) and with other added elements were also tried here, first on a learned potential. The surface's own atoms could move, but none was added or lost. A structure didn't count if a molecule had come off (but for a hydride that hydrogen bonds hold), if two like added atoms had bonded, if one lay among the held atoms, or if it stood over 6 Å above the starting top. DFT calculated 21 of them and relaxed 17, with PET-MAD-S choosing the optimiser's steps. The lowest in this cell needn't be the real surface's form, nor one that it can reach.", "known_errors": "This surface's values haven't been checked against measurements. On elemental metals, r²SCAN+rVV10 overbound 14 measured adatoms by a mean 12% of their bonds (0.41 eV), and RPBE erred by 5%. Against nine measured enthalpies of reactions among main-group gases, the bare electronic energies were off by a mean 2% (0.16 eV) in r²SCAN+rVV10, 8% in RPBE, 5% in rev-vdW-DF2 and 2% in HSE06. Against four of tungsten's fluorides, which also lack spin–orbit coupling, r²SCAN+rVV10 overbound by a mean 7% (0.9 eV). Removal energies haven't been checked against measurements, and aren't etch rates. They can jump by several eV between coverages, with how well the hole heals. Of about 1,600 whose remaining atoms another calculation also reached, a fifth were over 10% lower with the rest in its lowest known form. RPBE's removal energies can be far below the others'. In one test each on Si, TiN and HfO₂, relaxing the slabs in RPBE at its own volume raised them by 1, 5 and 19% (up to 0.65 eV), which closed under a fifth of that difference. A second search, twice as hard and from another seed, ended over 0.05 eV a cell above or below the first in 3 of 78 plain overlayers, and in 33 of 76 rebuilt layers. Those 33 differed by a median 3% of the mean reaction energy (0.04 eV), and four by over 10%. On the same structures and one k-point, VASP differed from our DFT code by a mean 0.7% in both 173 reaction energies (0.01 eV) and 100 removal energies (0.03 eV). Lower structures can still have been missed. A rebuilt layer's shift of levels depends on the structure that its search ended in, which all the methods share. In 76 such layers a second search moved it by a mean 22% (0.24 eV) in r²SCAN+rVV10, and by up to 2 eV, with a change of sign. It moved 78 plain overlayers' shifts by a mean 4%, and seven of those by 0.05 to 0.5 eV.", "lowest_structure_in_r²SCAN+rVV10": "Back bonds broken in the cell: 3. Added atoms that lie beneath a neighbour, other than H on N, O or a halogen: 0. Atoms other than H, N, O, S and halogens that lie over 1.2 Å from the starting places that they best match: 2 Ti (up to 2.4 Å). Still whole: 0 of the 2 HF. New bonds among the surface's own atoms: 6 Ti–O. These changes count from the rearranged start. Of the back bonds of the surface as it was first made it breaks fewer (2), so some may only undo that rearrangement.", "reaction_energies_eV (negative is downhill)": [{"reaction": "HF(g) → HF(surface, split or whole)", "mean_from_the_starting_surface": {"r²SCAN+rVV10": -2.22, "RPBE": -1.1, "rev-vdW-DF2": -1.89, "HSE06": -1.8}, "methods_on_its_sign": "they agree", "mean_from_1_to_2_in_the_cell": {"r²SCAN+rVV10": -1.4, "RPBE": 0.25, "rev-vdW-DF2": -1.03, "HSE06": -0.55}}], "taking_off_an_atom": {"about": "The energy to take one atom of the surface into the gas, alone or with ligands from within 5 Å. PET-MAD-S ranked up to 12 unlike atoms that have enough within that reach, mostly with only their own and the nearest others, and DFT relaxed what the easiest of those left behind. That had no further search, so each value is an upper bound on its reaction's energy in this cell. A lone atom was taken from a modified site. Bonds and moves are net changes, since a like atom can drop into the hole. Only these products were tried.", "from_this_surface": [{"leaves_as": "H₂O(g)", "its_unpaired_electrons_in_r²SCAN+rVV10": 0, "energy_eV": {"r²SCAN+rVV10": 2.88, "RPBE": 2.07, "rev-vdW-DF2": 2.62, "HSE06": 2.69}, "methods_on_the_sign": "they agree", "bonds_cut": {"Ti–O": 2, "O–H": 2}, "net_bonds_gained_by_the_rest": {"Ti–O": 1}, "its_ligands": "It had none of its 2 ligands, and took 2 from other atoms.", "atoms_tried": 4, "largest_move_of_the_rest_Å": 1.84, "with_the_rest_in_its_lowest_known_form": {"about": "Another calculation reached a lower structure of the remaining atoms, as the surface with O replaced by 2 F (1 in the cell). Getting there from this one may take several hops, which weren't calculated.", "energy_eV": {"r²SCAN+rVV10": 1.14, "RPBE": -0.62, "rev-vdW-DF2": 0.79, "HSE06": 0.29}}}]}, "the_modified_layer": {"about": "All in r²SCAN+rVV10, as means over each group. For the surface's own atoms, two numbers are the values before and after the modification. Bonds are judged by distance. A back bond joins two of the starting surface's atoms, other than H and terminal groups, and counts as broken once it's 25% longer or another atom has gone into it. ICOHP (more negative for a stronger covalent bond, and not a bond energy) and the bond order ICOBI come from our DFT code's own, still provisional projection, and compare only between bonds of the same elements. Bader's charges are left out where their basins are in doubt. Löwdin's depend on the projection, and show only trends.", "added_atoms": [{"atoms": "2 F, bonded to 1 Ti", "height_over_those_Å": 1.52, "Bader_charge_e": -0.67, "Löwdin_charge_e": -0.44, "F–Ti": {"length_Å": 1.809, "ICOHP_eV": -5.39, "ICOBI": 0.75}}, {"atoms": "2 H, bonded to 1 O", "height_over_those_Å": 0.17, "Bader_charge_e": 0.66, "Löwdin_charge_e": 0.42, "H–O": {"length_Å": 0.976, "ICOHP_eV": -9.54, "ICOBI": 0.72}}], "lowest_and_highest_added_atom_over_the_starting_top_Å": [-0.65, -0.47], "mean_distance_to_the_nearest_like_added_atom_Å": {"H": 5.33, "F": 5.34}, "the_surface's_atoms": [{"atoms": "2 O, bonded to 1 H of the added atoms", "rise_Å": -0.04, "Bader_charge_e": [-1.11, -1.13], "change_of_Löwdin_charge_e": 0.04, "back_bonds_an_atom": {"before": 2.0, "kept": 1.0, "broken": 1.0}, "kept_back_bonds": {"to": "Ti", "length_Å": [1.842, 1.759], "ICOHP_eV": [-5.75, -7.1], "ICOBI": [0.945, 1.236]}}, {"atoms": "2 Ti, bonded to 1 F of the added atoms", "rise_Å": -0.46, "Bader_charge_e": [2.29, 2.34], "change_of_Löwdin_charge_e": 0.05, "back_bonds_an_atom": {"before": 4.5, "kept": 3.5, "broken": 1.0, "new": {"O": 0.5}}, "kept_back_bonds": {"to": "O", "length_Å": [1.881, 1.896], "ICOHP_eV": [-5.1, -4.97], "ICOBI": [0.805, 0.778]}}], "broken_back_bonds_in_the_cell": 3}, "levels_eV": {"about": "The edges are the highest filled and lowest empty levels on the mesh, from the vacuum over the top face. The whole slab's are often states of its untreated back, so the upper half's take only levels with a third or more of their weight above about the starting slab's middle, and can jump by 1 eV or more as a level crosses that share. They are a thin slab's, which may be surface states, and aren't the bulk's ionisation energy or electron affinity.", "edges": {"r²SCAN+rVV10": {"before": {"whole_slab": [-7.1, -4.71], "upper_half": [-7.31, -4.43]}, "after": {"whole_slab": [-7.64, -5.29], "upper_half": [-7.86, -5.29]}}, "HSE06": {"before": {"whole_slab": [-7.83, -4.29], "upper_half": [-8.03, -4.0]}, "after": {"whole_slab": [-8.4, -4.92], "upper_half": [-8.61, -4.92]}}}, "rise_of_the_vacuum_level_over_the_held_atoms'_potential": {"r²SCAN+rVV10": 0.54, "RPBE": 0.51, "rev-vdW-DF2": 0.49, "HSE06": 0.58}}, "other_structures": {"others_that_r²SCAN+rVV10_relaxed_to_within_0.01_to_0.2_eV_a_cell": 3, "some_with_other_sites_or_bonds (which needn't be the next lowest)": [{"r²SCAN+rVV10_energy_above_this_one_eV_a_cell": 0.62, "added_atoms": "2 F bonded to 1 Ti; 2 H bonded to 1 O. Broken bonds of the surface's own: 0."}]}, "structure": {"about": "Relaxed in r²SCAN+rVV10, in Cartesian Å, and without its 81 deepest atoms.", "cell": [[11.325, 0.0, 0.0], [0.0, 11.325, 0.0], [0.0, 0.0, 28.0]], "added": ["H 7.53 0.37 11.38", "H 3.77 4.15 11.37", "F 3.76 2.51 11.21", "F 7.51 10.05 11.20"], "others": ["O 7.54 1.33 11.21", "O 3.77 5.12 11.20", "O 3.78 7.80 10.26", "O 7.51 4.01 10.25", "O 7.56 7.40 10.23", "O 3.82 11.17 10.22", "O 11.30 7.67 10.12", "O 11.30 0.09 10.10", "O 0.03 3.88 10.10", "Ti 7.53 2.29 9.73", "Ti 3.76 6.07 9.73", "Ti 3.79 1.53 9.69", "Ti 7.55 9.06 9.69", "Ti 11.29 9.33 9.60", "Ti 11.32 1.77 9.59", "Ti 0.01 5.54 9.59", "Ti 3.78 9.45 9.51", "Ti 7.53 5.67 9.51", "O 1.93 1.92 9.26", "O 5.62 1.98 9.26", "O 9.37 9.50 9.25", "O 9.41 2.02 9.25", "O 1.90 5.81 9.24", "O 5.71 9.45 9.22", "O 1.88 9.51 9.21", "O 5.63 5.78 9.21", "O 9.44 5.73 9.21"]}, "run_times": ["r²SCAN+rVV10 relaxation of the starting surface in our DFT code, with other functionals' single points, 2 runs (108 atoms): 575 to 1,186 s each on 16 vCPUs (AMD EPYC, AMD EPYC 9755).", "r²SCAN+rVV10 relaxations of a gas in our DFT code, with other functionals' single points, 2 runs (2 to 3 atoms): 800 to 1,851 s each on 8 vCPUs (AMD EPYC).", "relaxations with the treatment undone, on the learned potential PET-MAD-S (1.6): 58 s on 16 vCPUs (AMD EPYC 9755).", "HSE06 single points in our DFT code, from r²SCAN+rVV10's states, 2 runs (108 to 112 atoms): 47 to 84 s each on one H100.", "basin hopping on the learned potentials PET-MAD-XS and PET-MAD-S (1.6), 3 runs (112 atoms): 964 to 1,794 s each on 16 vCPUs (AMD EPYC, Intel Xeon).", "random changes to structures, with no calculation, 2 runs: 6 to 7 s each on 4 vCPUs (AMD EPYC, Intel Xeon).", "relaxations with a learned potential, and not DFT, 6 runs (112 atoms): 1 to 32 s each on one shared H100.", "r²SCAN+rVV10 relaxations of a coverage's candidates in our DFT code, with other functionals' single points (112 atoms): 5,505 s on 16 vCPUs (AMD EPYC 9755).", "r²SCAN+rVV10 relaxations of the surfaces that products leave behind, in our DFT code, with other functionals' single points (109 atoms): 1,427 s on 16 vCPUs (AMD EPYC 9755)."]}